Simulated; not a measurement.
{"formula": "K4Ge2O[B4O8(OH)]2", "space_group": "C2/c", "property": "electric field gradients and quadrupole couplings", "method": {"name": "r²SCAN", "program": "dft", "known_error": "In our tests on 74 crystals, 83 quadrupole couplings of various elements lay typically 10% from the measured ones, and within 25% four times in five, though small ones can be far off."}, "notes": ["The gradients are for atoms at rest. Vzz is the tensor's principal value of largest size. A coupling is the size of eQVzz/h, for the isotope's tabulated quadrupole moment Q (Stone, IAEA, INDC(NDS)-0833, 2021). A site's number counts its element's sites in the structure's order.", "Our tests had no ²H. Where water or a CH₃, NH₃ or NH₄ group turns, a measured coupling is an average, and can be far smaller.", "The remaining notes are on the crystal's structure and ground state.", "The gap in r²SCAN is typically 20 to 30% too narrow, by our tests."], "caution": "Some of these results are doubtful; see the notes after them.", "structure": {"cell": {"a": 12.112, "b": 6.809, "c": 19.9, "beta": 92.91}, "sites": [["K", "8f", 0.1338, 0.0884, 0.4867], ["K", "8f", 0.1394, 0.3285, 0.2978], ["Ge", "8f", 0.0233, 0.1427, 0.6746], ["H", "8f", 0.1015, 0.4314, 0.9264], ["B", "8f", 0.1072, 0.2016, 0.1143], ["B", "8f", 0.1183, 0.4575, 0.0271], ["B", "8f", 0.1505, 0.4707, 0.6461], ["B", "8f", 0.2042, 0.2248, 0.8502], ["O", "4e", 0, 0.9836, 0.25], ["O", "8f", 0.0296, 0.0362, 0.113], ["O", "8f", 0.0776, 0.3645, 0.1563], ["O", "8f", 0.0944, 0.2859, 0.8496], ["O", "8f", 0.1086, 0.2639, 0.0416], ["O", "8f", 0.1169, 0.473, 0.462], ["O", "8f", 0.1318, 0.3055, 0.6913], ["O", "8f", 0.1392, 0.4013, 0.575], ["O", "8f", 0.2199, 0.1314, 0.1361], ["O", "8f", 0.2306, 0.0326, 0.8412]], "relaxed_in": "r²SCAN", "starting_structure": "a calculated one from the Materials Project"}, "values": {"sites": {"K1": {"Vzz_1e21_V_per_m2": 2.43, "asymmetry": 0.97, "isotope": "39K", "quadrupole_coupling_size_MHz": 3.54, "highest_NQR_line_MHz": 2.03}, "K2": {"Vzz_1e21_V_per_m2": 1.27, "asymmetry": 0.79, "isotope": "39K", "quadrupole_coupling_size_MHz": 1.85, "highest_NQR_line_MHz": 1.01}, "Ge": {"Vzz_1e21_V_per_m2": -6.5, "asymmetry": 0.67, "isotope": "73Ge", "quadrupole_coupling_size_MHz": 30.8, "highest_NQR_line_MHz": 4.94}, "H": {"Vzz_1e21_V_per_m2": 3.7, "asymmetry": 0.06, "isotope": "2H", "quadrupole_coupling_size_MHz": 0.256, "highest_NQR_line_MHz": 0.196}, "B1": {"Vzz_1e21_V_per_m2": -0.51, "asymmetry": 0.33, "Vzz_axis": "towards a neighbouring O", "isotope": "11B", "quadrupole_coupling_size_MHz": 0.498, "highest_NQR_line_MHz": 0.254}, "B2": {"Vzz_1e21_V_per_m2": 2.5, "asymmetry": 0.07, "Vzz_axis": "at 89° to its shortest bond (to O)", "isotope": "11B", "quadrupole_coupling_size_MHz": 2.46, "highest_NQR_line_MHz": 1.23}, "B3": {"Vzz_1e21_V_per_m2": -0.48, "asymmetry": 0.42, "Vzz_axis": "at 15° to its shortest bond (to O)", "isotope": "11B", "quadrupole_coupling_size_MHz": 0.468, "highest_NQR_line_MHz": 0.241}, "B4": {"Vzz_1e21_V_per_m2": 2.5, "asymmetry": 0.24, "Vzz_axis": "at 89° to its shortest bond (to O)", "isotope": "11B", "quadrupole_coupling_size_MHz": 2.46, "highest_NQR_line_MHz": 1.24}, "O1": {"Vzz_1e21_V_per_m2": 10.3, "asymmetry": 0.8, "isotope": "17O", "quadrupole_coupling_size_MHz": 6.37, "highest_NQR_line_MHz": 1.74}, "O2": {"Vzz_1e21_V_per_m2": 11.0, "asymmetry": 0.57, "isotope": "17O", "quadrupole_coupling_size_MHz": 6.81, "highest_NQR_line_MHz": 1.93}, "O3": {"Vzz_1e21_V_per_m2": -8.75, "asymmetry": 0.93, "isotope": "17O", "quadrupole_coupling_size_MHz": 5.41, "highest_NQR_line_MHz": 1.45}, "O4": {"Vzz_1e21_V_per_m2": 9.4, "asymmetry": 0.33, "isotope": "17O", "quadrupole_coupling_size_MHz": 5.82, "highest_NQR_line_MHz": 1.71}, "O5": {"Vzz_1e21_V_per_m2": 7.89, "asymmetry": 0.1, "isotope": "17O", "quadrupole_coupling_size_MHz": 4.89, "highest_NQR_line_MHz": 1.46}, "O6": {"Vzz_1e21_V_per_m2": 11.0, "asymmetry": 0.36, "isotope": "17O", "quadrupole_coupling_size_MHz": 6.83, "highest_NQR_line_MHz": 2.0}, "O7": {"Vzz_1e21_V_per_m2": 11.3, "asymmetry": 0.6, "isotope": "17O", "quadrupole_coupling_size_MHz": 6.99, "highest_NQR_line_MHz": 1.98}, "O8": {"Vzz_1e21_V_per_m2": 7.42, "asymmetry": 0.13, "isotope": "17O", "quadrupole_coupling_size_MHz": 4.59, "highest_NQR_line_MHz": 1.37}, "O9": {"Vzz_1e21_V_per_m2": 7.7, "asymmetry": 0.52, "isotope": "17O", "quadrupole_coupling_size_MHz": 4.77, "highest_NQR_line_MHz": 1.36}, "O10": {"Vzz_1e21_V_per_m2": 7.73, "asymmetry": 0.18, "isotope": "17O", "quadrupole_coupling_size_MHz": 4.79, "highest_NQR_line_MHz": 1.43}}}, "ground_state": {"method": "r²SCAN", "program": "dft", "energy_above_hull_meV_per_atom": 0, "magnetic_order": "none"}, "notes_on_the_results": {"notes": ["By Löwdin's projections, B1's p orbital along the axis of Vzz holds 0.60 electrons, and the two across it 0.58 each on average; B2's p orbital along the axis of Vzz holds 0.55 electrons, and the two across it 0.62 each on average; B4's p orbital along the axis of Vzz holds 0.54 electrons, and the two across it 0.62 each on average. These counts move charge from anions to cations, so they compare only between sites with like neighbours, and to about 0.03 electron. In our tests an imbalance of under 0.2 electron followed the gradient poorly.", "Where the asymmetry is near 1, Vzz's sign and axis say little."]}, "run_times": {"this_property": ["r²SCAN single point with electric field gradients (70 atoms, 48 k-points): 29 s on 16 vCPUs (AMD EPYC).", "r²SCAN single point (70 atoms, 48 k-points): 52 s on 16 vCPUs (AMD EPYC).", "Together these used 22 vCPU-minutes."]}}